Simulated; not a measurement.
{"material": "La on InGaP₂(110)", "family": "semiconductors under one contact", "design": {"semiconductor": "InGaP2", "face": "(110)", "contact": "La"}, "name": "La on InGaP₂(110)", "semiconductor": "InGaP2", "semiconductor_face": "(110)", "contact": "La", "contact_structure": "fcc", "contact_space_group": "Fm-3m", "spin": "none, so any magnetic order is left out", "terminating_element": null, "segregated_element": null, "method": "Periodic cells of alternating semiconductor and contact, each with two interfaces and its own orientation of the contact, which takes the strain. The learned potential PET-MAD chose each cell's endings and arrangement. Our DFT code then relaxed all but the semiconductor's middle in r²SCAN (PAW, 480 eV). A barrier joins r²SCAN's Fermi level to the bulk's HSE06 band edges through the electrostatic potential in that middle, with spin–orbit coupling in the valence edge. It and the interface energy are means of the cell's two interfaces. The interface energy is against the bulk semiconductor and the strained contact, whose strain energy is the learned potential's, at the chemical potentials given, which are in the middle of any range that is left free, and against the pure element for any added atoms. That with no reservoir has each cell at the potentials that favour it least, of those that the two crystals allow with the difference between the two mixed elements held as given. A relaxation has settled once its forces are under 0.12 eV/Å and the next step promises under 0.03 eV, or once they are under 0.35 eV/Å and two steps have gained under 0.03 eV.", "check_against_measurements": {"summary": "The calculated electron barriers were compared with 84 published values, for cleanly laid metals and a few silicides on 16 semiconductors, and their difference between two semiconductors under one contact was 0.42 eV off (root mean square), or 0.38 eV without two partly finished cases. Diamond, SiC, GaN and ZnO were then set aside, as their barriers had been 0.6 to 1.2 eV off in separate checks of changing the contact, and on the other eleven it was 0.30 eV off, against 0.58 eV for predicting none, with barriers that were 0.16 eV too low on average, and nearly 0.4 eV on ZnS, ZnTe and CdTe. The difference between two contacts on one III–V crystal was worse than predicting none, and so was that between two nitrides or other such compounds on Si or Ge. On Ge, counting a later comparison, six of the seven contacts that were calculated under 0.35 eV measure 0.49 to 0.60. The ordered alloys, InAs, GaSb, AlSb, AlP, BP, BAs, BeTe, CdSe, the polar faces of CdS, compound contacts on any of these but Si and Ge, hole barriers, interface energies and the effect of changing the face are unchecked.", "properties": {"electron barrier": {"bar": "missed, with an error in a change of 0.42 eV, against a bar of 0.40 and 1.50 for predicting no change, once two partly finished cases are counted", "least_change_taken_as_resolved": "0.45 eV"}}, "failed": {"a barrier's change between two contacts on one III–V crystal": "an error in a change of 0.22 eV, against a bar of 0.40 and 0.17 for predicting no change", "a barrier's change between two nitrides or other such compounds on Si or Ge": "an error in a change of 0.36 eV, against a bar of 0.40 and 0.26 for predicting no change"}}, "notes": ["every interface is clean and at 0 K; the search lets the outer 3 to 4 Å of each crystal mix, which for a reactive metal can take up most or all of the contact, as that may be only 11 Å thick", "the search is short and can miss the lowest arrangement, and the barriers have no image lowering or band bending", "the k-mesh is shifted to leave out the zone's centre, so states at a band's very edge aren't sampled; a negative barrier means that the Fermi level lies in the band, and its size is rough", "VASP supplied the band edges' small steps from the k-mesh to the true extrema, and the spin–orbit shift", "the two mixed elements' chemical potentials differ as the energies of formation of InP and GaP do, or as nearly as the contact allows", "InGaP₂ is an ordered crystal, which stands for the alloy with equal parts"], "caution": "Some of these results are doubtful; see the notes after them.", "electron_barrier_eV": 0.78, "hole_barrier_eV": 0.95, "hse06_band_gap_eV": 1.73, "interface_energy_J_per_m2": -3.36, "interface_energy_with_no_reservoir_J_per_m2": -3.21, "values_are": "means over the cells", "cells_without_a_result": 0, "barrier_standard_error_eV": 0.15, "barrier_standard_error_is": "from the difference between a cell's two interfaces", "chemical_potentials_against_the_elements_eV": {"In": -0.35, "Ga": -0.64, "P": -0.35, "La": 0.0}, "cells": [{"contact_face": "(111)", "contact_strains_percent": [1.4, -6.8], "area_angstrom2": 114.3, "formula": "Ga33In32La51P71", "electron_barrier_eV": 0.78, "hole_barrier_eV": 0.95, "interface_energy_J_per_m2": -3.36, "rough_electron_barriers_at_the_semiconductors_upper_and_lower_faces_from_the_field_in_its_middle_eV": [0.93, 0.63], "depth_of_the_deepest_atom_whose_bonding_differs_from_the_bulks_angstrom": 4.0, "k_mesh": [4, 2, 1], "largest_force_eV_per_angstrom": 0.114, "relaxation_settled": true, "thickest_mixed_layer_angstrom": 5.7, "contact_atoms": 51, "contact_atoms_over_3.6_angstrom_from_the_semiconductors": 10, "structure_from_the_learned_potential": {"lattice_angstrom": [[-8.004, 5.714, 0.0], [-4.002, -11.427, 0.0], [-6.484, -3.618, 42.468]], "species": ["P", "P", "P", "P", "P", "In", "La", "In", "La", "La", "La", "La", "La", "P", "Ga", "P", "P", "Ga", "La", "P", "La", "La", "P", "Ga", "Ga", "La", "La", "Ga", "In", "In", "P", "In", "In", "In", "P", "P", "P", "P", "Ga", "P", "Ga", "P", "Ga", "P", "Ga", "P", "Ga", "P", "P", "In", "P", "In", "P", "In", "P", "In", "P", "In", "Ga", "P", "Ga", "P", "Ga", "P", "Ga", "P", "Ga", "P", "P", "In", "P", "In", "P", "In", "P", "In", "P", "In", "Ga", "P", "Ga", "P", "Ga", "P", "Ga", "P", "Ga", "P", "P", "In", "P", "In", "P", "In", "P", "In", "P", "In", "Ga", "P", "Ga", "P", "Ga", "P", "Ga", "P", "Ga", "P", "P", "P", "P", "P", "P", "In", "In", "In", "In", "In", "Ga", "Ga", "P", "P", "Ga", "Ga", "Ga", "P", "P", "P", "La", "In", "P", "In", "La", "Ga", "In", "In", "La", "In", "P", "P", "P", "P", "Ga", "La", "La", "La", "La", "La", "La", "La", "P", "Ga", "P", "P", "P", "P", "P", "La", "La", "La", "La", "La", "La", "La", "La", "La", "La", "La", "La", "La", "La", "La", "La", "La", "La", "La", "La", "La", "La", "La", "La", "La", "La", "La", "La", "La", "La"], "cartesian_positions_angstrom": [[-10.635, -5.495, -15.503], [-2.721, 1.848, -15.556], [-7.05, -4.756, -15.078], [-6.541, 2.195, -15.244], [-3.264, -2.343, -14.47], [-2.666, -6.51, -15.385], [-4.834, 0.172, -14.077], [-4.92, -8.186, -13.917], [-8.512, -7.194, -14.261], [-8.851, 1.437, -13.694], [-0.754, -0.256, -13.6], [-9.379, -3.423, -13.91], [-4.779, -4.809, -13.24], [-2.375, -6.597, -12.612], [-2.89, 1.836, -12.229], [-6.397, -0.108, -11.572], [-10.391, -5.501, -11.78], [-6.514, -7.007, -11.862], [-5.852, 2.812, -11.136], [-0.755, -2.52, -11.411], [-3.896, -8.516, -10.835], [-3.552, -1.545, -10.864], [-2.02, 1.026, -10.132], [-8.169, 5.213, -10.158], [-4.636, -4.962, -10.04], [-8.042, -5.058, -10.162], [-9.32, 0.245, -10.157], [-6.1, 0.156, -9.215], [-5.942, -3.121, -8.197], [-9.921, -2.994, -8.235], [-3.965, -6.794, -8.234], [-5.985, -8.598, -8.053], [-2.174, -2.952, -8.165], [-6.06, 2.726, -7.981], [-4.259, -1.151, -8.065], [-8.053, 4.329, -7.947], [-7.831, -1.218, -8.041], [-8.05, -7.083, -8.083], [-8.004, -5.714, -6.003], [-6.003, 1.308, -6.003], [-8.004, 0.0, -6.003], [-10.005, -4.406, -6.003], [-4.002, -5.714, -6.003], [-2.001, 1.308, -6.003], [-4.002, 0.0, -6.003], [-6.003, -4.406, -6.003], [0.0, 0.0, -6.003], [-2.001, -4.406, -6.003], [-8.004, -7.021, -4.002], [-6.003, 2.857, -4.002], [-8.004, -1.308, -4.002], [-10.005, -2.857, -4.002], [-4.002, -7.021, -4.002], [-6.003, -8.57, -4.002], [-4.002, -1.308, -4.002], [-6.003, -2.857, -4.002], [-8.004, 4.406, -4.002], [-2.001, -2.857, -4.002], [-8.004, -5.714, -2.001], [-6.003, 1.308, -2.001], [-8.004, 0.0, -2.001], [-10.005, -4.406, -2.001], [-4.002, -5.714, -2.001], [-2.001, 1.308, -2.001], [-4.002, 0.0, -2.001], [-6.003, -4.406, -2.001], [0.0, 0.0, -2.001], [-2.001, -4.406, -2.001], [-8.004, -7.021, 0.0], [-6.003, 2.857, 0.0], [-8.004, -1.308, 0.0], [-10.005, -2.857, 0.0], [-4.002, -7.021, 0.0], [-6.003, -8.57, 0.0], [-4.002, -1.308, 0.0], [-6.003, -2.857, 0.0], [-8.004, 4.406, 0.0], [-2.001, -2.857, 0.0], [-8.004, -5.714, 2.001], [-6.003, 1.308, 2.001], [-8.004, 0.0, 2.001], [-10.005, -4.406, 2.001], [-4.002, -5.714, 2.001], [-2.001, 1.308, 2.001], [-4.002, 0.0, 2.001], [-6.003, -4.406, 2.001], [0.0, 0.0, 2.001], [-2.001, -4.406, 2.001], [-8.004, -7.021, 4.002], [-6.003, 2.857, 4.002], [-8.004, -1.308, 4.002], [-10.005, -2.857, 4.002], [-4.002, -7.021, 4.002], [-6.003, -8.57, 4.002], [-4.002, -1.308, 4.002], [-6.003, -2.857, 4.002], [-8.004, 4.406, 4.002], [-2.001, -2.857, 4.002], [-8.004, -5.714, 6.003], [-6.003, 1.308, 6.003], [-8.004, 0.0, 6.003], [-10.005, -4.406, 6.003], [-4.002, -5.714, 6.003], [-2.001, 1.308, 6.003], [-4.002, 0.0, 6.003], [-6.003, -4.406, 6.003], [0.0, 0.0, 6.003], [-2.001, -4.406, 6.003], [-3.957, -7.055, 7.888], [-4.004, -1.37, 7.928], [-8.055, -1.3, 8.018], [-7.963, 4.397, 8.038], [-8.057, -7.035, 8.009], [-6.012, -8.492, 7.917], [-1.944, -2.852, 7.995], [-6.078, -2.827, 7.962], [-6.026, 2.745, 8.173], [-9.992, -2.948, 8.124], [-4.101, -5.728, 9.783], [-3.883, 0.006, 9.777], [-1.937, 1.387, 9.856], [-2.076, -4.469, 9.985], [-8.064, 5.64, 10.082], [-8.023, -5.765, 9.993], [-8.015, -0.224, 10.15], [-6.014, -4.279, 10.008], [-5.952, 1.171, 10.291], [-10.02, -4.442, 10.249], [-3.913, -2.574, 11.668], [-5.06, -7.127, 11.717], [-7.696, -6.98, 12.1], [-9.096, 1.732, 12.319], [-3.185, 1.5, 12.342], [-8.558, -1.228, 12.479], [-8.202, 4.569, 12.597], [-6.371, 1.412, 13.027], [-7.14, -4.168, 12.732], [-10.252, -3.957, 12.893], [-4.623, -9.06, 13.304], [-4.453, -4.894, 13.357], [-6.357, -1.413, 13.605], [-2.795, -0.993, 13.899], [-10.35, 0.091, 14.116], [-9.088, 2.801, 15.358], [-9.068, -7.01, 14.804], [-4.775, 0.429, 15.785], [-0.705, 0.514, 15.562], [-5.039, -6.992, 15.193], [-4.866, -3.066, 15.757], [-8.768, -2.101, 15.634], [-7.416, -4.794, 16.131], [-2.623, -5.346, 16.721], [-7.169, -8.692, 16.389], [-6.898, 3.781, 16.993], [-11.491, -2.935, 17.153], [-6.546, -1.234, 17.392], [-2.642, -1.141, 17.452], [-4.815, 3.231, 19.01], [-5.74, -9.829, 18.738], [-9.846, -5.079, 18.107], [-4.587, -0.65, 19.585], [-8.459, 4.228, 19.463], [-7.054, -3.379, 19.187], [-3.288, -3.685, 19.098], [-7.826, 1.033, 18.405], [-5.859, -6.42, 18.156], [-10.342, -1.614, 19.478], [-6.278, 0.85, 21.863], [-2.022, -0.537, 22.321], [-6.805, 3.896, 22.718], [-5.164, -3.03, 22.39], [-9.532, 1.362, 21.932], [-8.126, -5.258, 21.568], [-4.665, -6.256, 21.582], [-8.234, -1.82, 22.392], [-6.937, -8.375, 22.216], [-11.63, -4.187, 22.199], [-6.646, -1.5, 25.58], [-3.086, -2.976, 24.919], [-8.123, 1.258, 25.557], [-6.064, -5.427, 25.129], [-11.075, -1.342, 24.761], [-9.111, -7.426, 25.312], [-5.981, -9.342, 25.445], [-9.287, -4.31, 25.287], [-4.398, 0.231, 24.17], [-12.226, -6.291, 25.953]]}, "structure_relaxed_in_r2scan": {"lattice_angstrom": [[-8.004, 5.714, 0.0], [-4.002, -11.427, 0.0], [-6.667, -3.647, 42.801]], "species": ["P", "P", "P", "P", "P", "In", "La", "In", "La", "La", "La", "La", "La", "P", "Ga", "P", "P", "Ga", "La", "P", "La", "La", "P", "Ga", "Ga", "La", "La", "Ga", "In", "In", "P", "In", "In", "In", "P", "P", "P", "P", "Ga", "P", "Ga", "P", "Ga", "P", "Ga", "P", "Ga", "P", "P", "In", "P", "In", "P", "In", "P", "In", "P", "In", "Ga", "P", "Ga", "P", "Ga", "P", "Ga", "P", "Ga", "P", "P", "In", "P", "In", "P", "In", "P", "In", "P", "In", "Ga", "P", "Ga", "P", "Ga", "P", "Ga", "P", "Ga", "P", "P", "In", "P", "In", "P", "In", "P", "In", "P", "In", "Ga", "P", "Ga", "P", "Ga", "P", "Ga", "P", "Ga", "P", "P", "P", "P", "P", "P", "In", "In", "In", "In", "In", "Ga", "Ga", "P", "P", "Ga", "Ga", "Ga", "P", "P", "P", "La", "In", "P", "In", "La", "Ga", "In", "In", "La", "In", "P", "P", "P", "P", "Ga", "La", "La", "La", "La", "La", "La", "La", "P", "Ga", "P", "P", "P", "P", "P", "La", "La", "La", "La", "La", "La", "La", "La", "La", "La", "La", "La", "La", "La", "La", "La", "La", "La", "La", "La", "La", "La", "La", "La", "La", "La", "La", "La", "La", "La"], "cartesian_positions_angstrom": [[-10.51, -5.621, -15.57], [-2.648, 1.567, -15.526], [-6.944, -4.878, -15.23], [-6.439, 2.049, -15.387], [-3.205, -2.477, -14.42], [-2.469, -6.726, -15.396], [-4.766, 0.091, -14.085], [-4.9, -8.362, -13.956], [-8.334, -7.384, -14.477], [-8.764, 1.365, -13.686], [-0.685, -0.429, -13.692], [-9.291, -3.682, -13.85], [-4.688, -5.026, -13.285], [-2.249, -6.755, -12.609], [-2.797, 1.593, -12.298], [-6.329, -0.131, -11.526], [-10.39, -5.528, -11.65], [-6.614, -7.157, -11.883], [-5.634, 2.853, -11.151], [-0.65, -2.584, -11.4], [-3.898, -8.584, -10.838], [-3.46, -1.547, -10.889], [-2.029, 1.016, -10.078], [-8.165, 5.169, -10.13], [-4.545, -4.971, -10.05], [-7.903, -5.123, -10.126], [-9.262, 0.211, -10.188], [-6.04, 0.149, -9.181], [-5.884, -3.097, -8.198], [-9.895, -2.976, -8.248], [-3.985, -6.807, -8.249], [-6.016, -8.59, -8.066], [-2.149, -3.01, -8.197], [-6.093, 2.718, -7.992], [-4.205, -1.131, -8.091], [-8.076, 4.312, -7.927], [-7.807, -1.22, -8.026], [-8.077, -7.099, -8.039], [-8.004, -5.714, -6.003], [-6.003, 1.308, -6.003], [-8.004, 0.0, -6.003], [-10.005, -4.406, -6.003], [-4.002, -5.714, -6.003], [-2.001, 1.308, -6.003], [-4.002, 0.0, -6.003], [-6.003, -4.406, -6.003], [0.0, 0.0, -6.003], [-2.001, -4.406, -6.003], [-8.004, -7.021, -4.002], [-6.003, 2.857, -4.002], [-8.004, -1.308, -4.002], [-10.005, -2.857, -4.002], [-4.002, -7.021, -4.002], [-6.003, -8.57, -4.002], [-4.002, -1.308, -4.002], [-6.003, -2.857, -4.002], [-8.004, 4.406, -4.002], [-2.001, -2.857, -4.002], [-8.004, -5.714, -2.001], [-6.003, 1.308, -2.001], [-8.004, 0.0, -2.001], [-10.005, -4.406, -2.001], [-4.002, -5.714, -2.001], [-2.001, 1.308, -2.001], [-4.002, 0.0, -2.001], [-6.003, -4.406, -2.001], [0.0, 0.0, -2.001], [-2.001, -4.406, -2.001], [-8.004, -7.021, 0.0], [-6.003, 2.857, 0.0], [-8.004, -1.308, 0.0], [-10.005, -2.857, 0.0], [-4.002, -7.021, 0.0], [-6.003, -8.57, 0.0], [-4.002, -1.308, 0.0], [-6.003, -2.857, 0.0], [-8.004, 4.406, 0.0], [-2.001, -2.857, 0.0], [-8.004, -5.714, 2.001], [-6.003, 1.308, 2.001], [-8.004, 0.0, 2.001], [-10.005, -4.406, 2.001], [-4.002, -5.714, 2.001], [-2.001, 1.308, 2.001], [-4.002, 0.0, 2.001], [-6.003, -4.406, 2.001], [0.0, 0.0, 2.001], [-2.001, -4.406, 2.001], [-8.004, -7.021, 4.002], [-6.003, 2.857, 4.002], [-8.004, -1.308, 4.002], [-10.005, -2.857, 4.002], [-4.002, -7.021, 4.002], [-6.003, -8.57, 4.002], [-4.002, -1.308, 4.002], [-6.003, -2.857, 4.002], [-8.004, 4.406, 4.002], [-2.001, -2.857, 4.002], [-8.004, -5.714, 6.003], [-6.003, 1.308, 6.003], [-8.004, 0.0, 6.003], [-10.005, -4.406, 6.003], [-4.002, -5.714, 6.003], [-2.001, 1.308, 6.003], [-4.002, 0.0, 6.003], [-6.003, -4.406, 6.003], [0.0, 0.0, 6.003], [-2.001, -4.406, 6.003], [-3.946, -7.058, 7.876], [-3.992, -1.34, 7.926], [-8.046, -1.322, 7.993], [-7.978, 4.395, 8.03], [-8.041, -7.046, 8.0], [-5.994, -8.505, 7.925], [-1.963, -2.867, 8.031], [-6.04, -2.823, 7.969], [-6.034, 2.754, 8.172], [-9.987, -2.954, 8.127], [-4.08, -5.76, 9.81], [-3.898, -0.1, 9.913], [-1.881, 1.426, 9.891], [-2.055, -4.491, 10.049], [-8.03, 5.645, 10.084], [-8.008, -5.789, 9.992], [-7.995, -0.197, 10.1], [-5.975, -4.288, 10.014], [-5.98, 1.195, 10.256], [-9.98, -4.439, 10.252], [-3.86, -2.609, 11.789], [-5.076, -7.302, 11.633], [-7.711, -7.002, 12.115], [-9.092, 1.674, 12.431], [-3.191, 1.477, 12.317], [-8.486, -1.182, 12.48], [-8.123, 4.581, 12.602], [-6.368, 1.412, 12.972], [-7.125, -4.164, 12.671], [-10.234, -3.955, 12.895], [-4.623, -9.146, 13.35], [-4.534, -4.974, 13.427], [-6.305, -1.488, 13.671], [-2.653, -0.946, 13.903], [-10.402, 0.095, 14.202], [-9.18, 2.854, 15.441], [-9.082, -7.01, 14.87], [-4.664, 0.338, 15.724], [-0.663, 0.492, 15.669], [-5.08, -7.099, 15.208], [-4.941, -3.176, 15.849], [-8.78, -2.155, 15.675], [-7.481, -4.785, 16.33], [-2.667, -5.431, 16.824], [-7.248, -8.664, 16.515], [-6.982, 3.88, 17.052], [-11.52, -2.907, 17.224], [-6.51, -1.177, 17.373], [-2.714, -1.206, 17.497], [-4.957, 3.192, 19.038], [-5.793, -9.926, 18.745], [-9.888, -5.078, 18.265], [-4.62, -0.598, 19.663], [-8.539, 4.277, 19.568], [-7.142, -3.219, 19.246], [-3.408, -3.773, 19.202], [-7.919, 0.993, 18.442], [-5.924, -6.42, 18.249], [-10.492, -1.69, 19.641], [-6.284, 1.247, 21.952], [-2.214, -0.168, 22.369], [-7.031, 4.302, 22.949], [-5.565, -2.749, 22.449], [-9.668, 2.05, 22.131], [-8.361, -4.957, 21.824], [-4.661, -5.83, 21.884], [-8.525, -1.16, 22.241], [-7.009, -8.108, 22.322], [-11.767, -3.972, 22.314], [-6.797, -1.654, 25.872], [-3.252, -3.057, 25.098], [-8.02, 1.362, 25.63], [-6.168, -5.536, 25.34], [-11.03, -1.448, 24.964], [-9.142, -7.586, 25.725], [-6.154, -9.43, 25.683], [-9.294, -4.458, 25.561], [-4.545, 0.281, 24.365], [-12.272, -6.375, 26.3]]}}], "notes_on_the_results": {"notes": ["in cell 1 the two interfaces together are rich in the semiconductor's anions, as the search could choose among a face's endings and add atoms; a real contact with fewer to draw on could have another barrier", "in its cell the two crystals have mixed, so the interface isn't abrupt: the barrier there is that of the mixed layer found, and not of the contact's own crystal and face, and the interface energy includes the heat of that reaction, as far as this thin cell and short search let it go", "the search could add or remove atoms at the chemical potentials given, as if from a reservoir, and the interface energy includes what that gained; had the two crystals been their only source, with pure elements left over or the alloy's proportions shifted, the same cells would give −3.21 J/m², or less if those elements reacted in turn"]}, "run_times": ["structure search with the learned potential PET-MAD (187 atoms): 813 s on 16 vCPUs (AMD EPYC).", "r²SCAN relaxation in our DFT code (187 atoms): 1,405 s on 60 vCPUs (AMD EPYC).", "r²SCAN single point in our DFT code (187 atoms): 615 s on 60 vCPUs (AMD EPYC)."]}